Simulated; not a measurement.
{"formula": "Mn2O3Br", "space_group": "Pnma", "property": "Bader charges", "method": {"name": "r²SCAN+U (U = 1.7 eV on Mn), with Bader's analysis of the density", "program": "our DFT code", "known_error": "In our tests on over 100 crystals, our DFT code's and VASP's mean charges of an element differed by 0.01 e in the median, and by about 0.3 e at most, in perchlorates, where our DFT code's match a calculation with all the electrons."}, "notes": ["Sites are numbered by element in the order of the structure's list, and are given only where an element's atoms differ by 0.05 e or more.", "A Bader charge is not an oxidation state: in a salt it's usually smaller, and in an alloy it also counts how the atoms share the space.", "Our own script averages the atoms' charges, and gives any maximum of the density on a bond between two like atoms of a non-metal or metalloid to those atoms.", "The remaining notes are on the crystal's structure and ground state.", "In our tests on oxides, the gap in r²SCAN with a U missed measured ones by 0.5 eV on average, and was about as often too wide as too narrow.", "r²SCAN+U can choose the wrong magnetic order, or give one to a crystal that really has none."], "values": {"mean_charges_e": {"Mn": 1.82, "O": -1.06, "Br": -0.44}, "charges_of_unlike_sites_e": {"Mn1": 1.75, "Mn2": 1.89}, "mean_basin_volumes_Å3": {"Mn": 8.1, "O": 12.7, "Br": 27.7}}, "structure": {"cell": {"a": 5.851, "b": 6.703, "c": 8.382}, "sites": [["Mn", "4a", 0, 0, 0], ["Mn", "4c", 0.1761, 0.25, 0.2492], ["O", "4c", 0.1704, 0.25, 0.0245], ["O", "8d", 0.0667, 0.5652, 0.7776], ["Br", "4c", 0.1457, 0.25, 0.5443]], "relaxed_in": "r²SCAN+U (U = 1.7 eV on Mn)", "starting_structure": "a calculated one from the Materials Project"}, "ground_state": {"method": "r²SCAN+U", "program": "our DFT code", "energy_above_hull_meV_per_atom": 155, "magnetic_order": "antiferromagnetic"}, "run_times": {"this_property": ["Our DFT code, r²SCAN+U single point with Bader charges (24 atoms, 120 k-points, spin-polarised): 54 s on 16 vCPUs (AMD EPYC)."]}}